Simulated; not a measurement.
{"formula": "K3LiIrO4", "space_group": "C2/c", "property": "refractive index and optical absorption", "method": {"name": "r²SCAN by independent particles, moved to HSE06's gap, without excitons, local fields, phonons or spin–orbit coupling", "program": "dft", "known_error": "We have no test on magnets, and in our tests on 54 other crystals with direct gaps over 1.2 eV, it missed the refractive index measured below the gap by 3% on average."}, "notes": ["Spin–orbit coupling, which is left out, may change the gap and this spectrum.", "The onsets share the error of HSE06's gap. In our one test on a magnet of a 4d or 5d metal HSE06's gap was about 2 eV wider than the measured one, and in 44 magnetic insulators of 3d metals it missed by 0.7 eV on average.", "The remaining notes are on the crystal's structure and ground state.", "With spin–orbit coupling a gap in r²SCAN is usually too narrow, so it needn't be nearer the real one than the gap without.", "The magnetic orders were compared without spin–orbit coupling, which is strong on Ir, and can change which is lowest.", "r²SCAN can choose the wrong magnetic order, or give one to a crystal that really has none."], "caution": "Some of these results are doubtful; see the notes after them.", "structure": {"cell": {"a": 10.671, "b": 9.657, "c": 5.876, "beta": 104.23}, "sites": [["K", "4e", 0, 0.0953, 0.25], ["K", "8f", 0.1545, 0.4111, 0.4751], ["Li", "4e", 0, 0.7691, 0.25], ["Ir", "4c", 0.25, 0.25, 0], ["O", "8f", 0.0886, 0.3237, 0.0296], ["O", "8f", 0.1575, 0.1381, 0.7436]], "relaxed_in": "r²SCAN", "starting_structure": "a calculated one from the Materials Project"}, "values": {"refractive_index_at_long_wavelengths": 1.89, "electronic_permittivity": 3.58, "refractive_index_at_589_nm": 1.98, "refractive_index_at_589_nm_by_polarisation": {"along b": 1.88, "at 10° from c": 1.91, "nearly perpendicular to the bc plane": 2.13}, "birefringence_at_long_wavelengths": 0.185, "birefringence_at_589_nm": 0.249, "abbe_number": null, "onset_of_direct_absorption_at_1_per_μm_eV": 2.63, "onset_above_band_gap_eV": 0.07, "onset_of_direct_absorption_at_10_per_μm_eV": 3.03, "direct_absorption_at_589_nm_per_μm": 0, "efficiency_of_an_ideal_solar_cell_0.5_μm_thick_by_direct_absorption_percent": 4.3}, "ground_state": {"method": "r²SCAN", "program": "dft", "energy_above_hull_meV_per_atom": 0, "magnetic_order": "antiferromagnetic"}, "notes_on_the_results": {"notes": ["Every transition is moved up by 1.35 eV, which makes the least direct gap 2.57 eV, as in HSE06. That is also its band gap, to within 0.02 eV.", "The transition across r²SCAN's least direct gap is forbidden or nearly so: its Kane energy 2|p|²/m is under 0.01 eV. The first transition at that point whose mean Kane energy is 1 eV or more lies 1.71 eV higher.", "Some polarisation reaches 1 per μm at 2.61 eV, but from 2.73 to 2.98 eV none does, and only at 3.10 eV do they all. The first polarisation lies nearly perpendicular to the bc plane and the last along b, 90° apart. In between, the strongest absorption falls back to 0.00 per μm, at 2.86 eV.", "Up to 10 eV, the mean ε₂, smoothed, has 7 peaks, of which the lowest in energy and the most prominent are 1.1 at 3.1 eV, 7.6 at 4.2 eV, 4.2 at 4.8 eV and 4.3 at 5.3 eV.", "The mean index rises by 0.1007 from 656 to 486 nm, for an Abbe number of 9.7, which doesn't count, since the crystal absorbs at or near those wavelengths.", "Sunlight (AM1.5G) offers 5.5 mA/cm² above the band gap of 2.56 eV, of which a film 500 nm thick on a mirror, with no reflection at its front, absorbs 2.1. With only the radiative loss of a perfect absorber with that gap, a film's efficiency would be 4.3%. That is as uncertain as the absorption near the edge.", "The shift exceeds the gap that it corrects, so the strength of the absorption near the edge is uncertain. Where that absorption is strong, the index is uncertain too, even at long wavelengths. In a magnet one shift for all transitions is crude, and those within an ion's own shell, which colour many such crystals, are missing. If p, d or f levels of Ir form a band edge, spin–orbit coupling mixes them, which can brighten a weak or forbidden transition, though not one that parity forbids, and can shrink the spread between polarisations.", "A weaker band lies below the main absorption, and the onset at 1 per μm may be either's.", "The remaining notes are on the crystal's structure and ground state.", "The ground state's band edges weren't searched for again with spin–orbit coupling, so its gap with that may be too wide.", "Without a U, the gap in r²SCAN of a compound with moments on an open d shell can be several times too narrow."]}, "run_times": {"this_property": ["HSE06 single point with band energies (36 atoms, 16 k-points, bands at 6 k-points, spin-polarised): 60 s on 32 vCPUs (AMD EPYC).", "r²SCAN single point with independent-particle optics, 2 runs (36 atoms, 72 k-points, spin-polarised): 48 s (1 k-point for the optics, 68 empty bands) and 35 min (139 empty bands) on 16 vCPUs (AMD EPYC).", "Together these used 10 vCPU-hours."]}}